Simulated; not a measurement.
{"defect": "a dangling bond on Si, backed by three O", "passivant": "F", "place": "6.1 Å into the amorphous SiO₂ from interface 1, strained Si₀.₇₅Ge₀.₂₅(110) under nitrided SiO₂", "stack": "nitrided SiO₂ on strained Si₀.₇₅Ge₀.₂₅(110)", "series": ["one dangling bond's passivants (at H133, a dangling bond on Si, backed by three O) in a stack of nitrided SiO₂ on strained Si₀.₇₅Ge₀.₂₅(110), by the passivant", "F on the dangling bonds in a stack of nitrided SiO₂ on strained Si₀.₇₅Ge₀.₂₅(110)", "F, at the dangling bond that H133 leaves in a stack of nitrided SiO₂ on Si(110), and in stacks of the same bonding, by the channel's share of Ge"], "model": "The clean cell has 235 atoms and is 10.9 × 11.5 Å in the plane. It repeats 19 Å of Si₀.₇₅Ge₀.₂₅ and 13 Å of amorphous SiO₂, with no vacuum. In the plane the Si₀.₇₅Ge₀.₂₅ has r²SCAN's lattice constant of Si (a = 5.444 Å). The alloy has its share of Ge in each plane, at random, but its atoms that bond to the film's anions are all Si, and so are those that bear H. Its band edges are those of a 16-atom cell, which in r²SCAN lay within 0.06 eV (about 10% of the gap) of the mean of six random 64-atom ones. The film is one small, fully bonded network of about 2.3 g/cm³, which stands in for the glass. It has five N atoms near interface 1 and three near interface 2, but its band edges and permittivity are taken as the pure oxide's. The channel's atoms with one, two and three bonds to O or N number 11, 0 and 0 at interface 1, and 10, 0 and 1 at interface 2. The cell has the bonds of a model of nitrided SiO₂ on Si(110). That is one of 48 networks that were annealed by switching bonds under a model of springs, with four H atoms on chosen sorts of site. The learned potential PET-MAD relaxed the lowest, and r²SCAN chose among eight for a low energy, a clean gap, a small field in the channel and a usual density. The cell was aged until 47 anneals and pushes with PET-MAD proposed nothing that r²SCAN put 0.01 eV lower. r²SCAN then relaxed its atoms and its period. A real interface has many local structures, and this is only one.", "method": "Plane-wave PAW DFT in our DFT code, with waves that fade out about a cutoff of 510 eV and end at 561, the one k-point (¼, ¼, ¼) and 0.01 eV of Gaussian smearing. The meta-GGA r²SCAN and the screened hybrid HSE06 each relaxed all the atoms, at a fixed lattice. The learned potential PET-MAD, which knows no charge, relaxed 12 starts of the bare defect and 40 with the passivant, and proposed their forms. Rough neutral single points, and then the relaxed states' orbitals, suggested which charges could be stable with the Fermi level between about -1.6 and 2.5 eV on HSE06's scale below. No charge past ±4 was tried, nor past ±2 in a cell that differs from the clean one only by an O atom or an added H. r²SCAN relaxed the likeliest forms, and any that were built by rule, with the charge +1, 0 or −1 when bare and 0 with the passivant. In each charge that the passivated one held, it also relaxed any new form among the lowest two that another learned potential found from those forms and 32 or more distortions. For the passivated defect that search had two rounds, whose starts and forms are counted together, repeats included. The second had more and other distortions, and handed up to twice as many forms to r²SCAN. HSE06 relaxed the lowest of them, and further starts. Each charge's lowest state was then solved again with a free spin and a search for lower electronic states. A charge counts only if it stays at the defect, and its periodic images are removed by this study's own solution of Komsa and Pasquarello's model for layered dielectrics. The single points are only of the charges that HSE06 holds. So small a cell can't show a shallow level. A layer's band edges are calculated apart, in the same functional on a k-mesh, and lined up by the potential at its inner atoms. They are the bulk material's, and lack a thin layer's confinement, though a monolayer's are those of the lone sheet. A crystal's have r²SCAN's shift from spin–orbit coupling, which nothing else has, and a glass's lie in the tails of its bands. No energy has vibrations or temperature.", "known_errors": "Against 10 measured activation energies of H₂'s reaction with dangling bonds and of the H's loss, with zero-point terms, HSE06 was 0.35 eV off on average (16% of their size). That missed our marks, but beat predicting no change between like cases. The others' mean misses were: HISS 0.36 eV (17%), r²SCAN 0.39 eV (18%). At the Si and Ge of a channel, its barriers counted from H₂ in the gas were on average 0.33 eV too low (21%), and its energies to free an H atom 0.48 eV too high (18%). Some of the measured barriers count from H₂ dissolved in the oxide, which could move that first error by 0.1 eV (6%) either way. Those are all in Si, SiGe, SiC or SiO₂, and no other material's, passivant's or step's energy was checked. r²SCAN's anharmonic X–H stretches were on average 2.6% from 12 measured ones, some of them on free surfaces. That failed our check, as it did no better between like cases than predicting no change. Against 10 measured levels of dangling bonds at Si and SiC under SiO₂, HSE06 was 0.58 eV off on average (28% of the gap). That failed our check, as it did no better between like cases than predicting no change. On Si its +1/0 levels were on average 0.31 eV too low (28%), and its 0/−1 levels 0.13 eV too high (12%). On SiC those of a C adatom over a second-layer C, which may not be the measured centre, were 2.01 eV too high (62%). Against 46 measured levels of main-group defects in bulk crystals, placed in the middle of such stacks' channels, HSE06 gave a value for 43, and was 0.13 eV off on average (7% of the gap). That missed our marks, but beat predicting no change between like cases. Against 24 measured levels of transition metals placed likewise, HSE06 was 0.18 eV off on average (13% of the gap). That passed our check. Against 9 measured levels in insulators, which are less surely assigned, HSE06 gave a value for 7, and was 0.54 eV off on average (8% of the insulator's calculated gap), mostly too low. That missed our marks, but beat predicting no change between like cases. Against 36 measured valence offsets at insulators, HSE06 was 0.73 eV off on average (36% of their size), mostly too low. That missed our marks, but beat predicting no change between like cases. HSE06's isotropic hyperfine couplings were a median of 22% from 9 measured ones. That missed our marks, but beat predicting no change between like cases. A 4×4 k-mesh moved r²SCAN's formation energies of seven defects by up to 0.03 eV (about 1%) in a stack on Si that is 12 Å wide, and a Si vacancy's by 0.18 eV (about 5%) in one of 11 Å. The search for forms had one round unless the method says two, and it can miss a lower one, above all in a glass. After one round, a harder search put some charge over 0.1 eV lower in r²SCAN in 18 of 70 random defects, by 0.55 eV on average (19% of those formation energies) and up to 1.3. After two, a third round did so in 8 of 50 others, by 0.47 eV on average (23% of those formation energies) and up to 1.0. A state with fewer than two unpaired electrons had our DFT code's light search for lower electronic states, and its standard one lowered none of 180 such states. In 139 defects, VASP's r²SCAN levels on the same structures differed by 0.02 eV on average (0.8% of the first layer's HSE06 gap). In 73 cases drawn at random, a wider search from another seed found a passivated form over 0.1 eV lower in r²SCAN for 21, by up to 3.44 eV (74% of its binding energy). In 69 cases, VASP's r²SCAN binding energy on the same structures differed by 0.03 eV on average (0.5%).", "notes": ["The stack was built round an H atom at this site, so a larger passivant may have less room than one that was there as the insulator grew.", "In each charge the search preferred forms in which the passivant stays as a cap on that atom. One with other bonds can be lower.", "The lone interstitial: In HSE06's charge −1 it brings the new bond Si166–F236.", "Bare: In r²SCAN the search found a lower electronic state for charge −1, whose energy is given without a relaxation of its own.", "Bare: In charge +1 the atoms ended in different forms in HSE06 and r²SCAN, so part of their difference is one of structure.", "Bare: The defect may have further levels in its own layer's wider gap, since a charge whose orbital lies in the bands of Si₀.₇₅Ge₀.₂₅ can't be kept on it here.", "Bare: At a level outside the gap of Si₀.₇₅Ge₀.₂₅, one of the two charges would in time give its carrier to those bands. It stays at the defect here, since this thin cell's gap is wider or its own atoms hold it.", "With the passivant: No other charge was run, as no form had an orbital at the defect that could take one in that range. This cell can't show a shallow level.", "With the passivant: The defect may have further levels in its own layer's wider gap, since a charge whose orbital lies in the bands of Si₀.₇₅Ge₀.₂₅ can't be kept on it here."], "conventions": "Edges, levels and orbitals count from each functional's own valence edge of Si₀.₇₅Ge₀.₂₅, where that layer comes nearest to the bare defect, though a lone interstitial inside that layer counts from the edge at its own place. A built-in field makes that edge vary with depth, which moves any energy that changes the charge. A binding energy is what it takes to remove the passivant, and a reaction energy is negative where passivation gives energy off. An energy at an edge or at mid-gap has the Fermi level there in Si₀.₇₅Ge₀.₂₅, and each defect in its lowest held charge. Atoms keep their numbers in the clean stack, added ones follow those, and z runs across the layers. Each near atom is at its periodic image nearest the defect, so a bond may cross the cell's edge. An IAO charge is an atom's charge in our DFT code's intrinsic atomic orbitals.", "band_edges_eV": {"HSE06": {"Si₀.₇₅Ge₀.₂₅": {"valence": 0.0, "conduction": 0.9}, "amorphous SiO₂": {"valence": -3.85, "conduction": 3.63}}, "HISS": {"Si₀.₇₅Ge₀.₂₅": {"valence": 0.0, "conduction": 1.16}, "amorphous SiO₂": {"valence": -4.35, "conduction": 4.2}}, "TASK": {"Si₀.₇₅Ge₀.₂₅": {"valence": 0.0, "conduction": 0.82}, "amorphous SiO₂": {"valence": -3.63, "conduction": 4.87}}, "r²SCAN": {"Si₀.₇₅Ge₀.₂₅": {"valence": 0.0, "conduction": 0.55}, "amorphous SiO₂": {"valence": -3.25, "conduction": 3.12}}, "G₀W₀ from HSE06, in the bulk crystal, on HSE06's scale, with no like correction to the defect's levels": {"known_error": "G₀W₀'s edges aren't shown to be better than the hybrids'. It has no vertex terms or vibrations, its gap of Si is 1.41 eV, or 26% over the 1.12 measured at room temperature, and a start from r²SCAN made seven crystals' gaps 6 to 15% narrower.", "Si₀.₇₅Ge₀.₂₅": {"valence": -0.55, "conduction": 0.61}}}, "binding_energy_eV": {"against a free F atom": {"with both in charge 0": {"HSE06": 6.92, "HISS": 7.08, "r²SCAN": 7.04}, "at the valence edge": {"HSE06": 6.82, "HISS": 6.78, "r²SCAN": 7.04}, "at mid-gap": {"HSE06": 6.92, "HISS": 7.08, "r²SCAN": 7.04}, "at the conduction edge": {"HSE06": 6.92, "HISS": 7.08, "r²SCAN": 7.04}}, "against interstitial F, as found at one place 5.9 Å into the amorphous SiO₂": {"at the valence edge, where HSE06 gives that the charge −1": {"HSE06": 3.92, "r²SCAN": 3.57}, "at mid-gap, where HSE06 gives that the charge −1": {"HSE06": 3.56, "r²SCAN": 3.3}, "at the conduction edge, where HSE06 gives that the charge −1": {"HSE06": 3.12, "r²SCAN": 3.02}}}, "reaction_energy_at_mid-gap_eV": {"exchanging atoms with F₂ molecules": {"HSE06": -6.14, "HISS": -6.43, "r²SCAN": -6.19}, "from HF, giving off 1/2 H₂": {"HSE06": -3.24, "HISS": -3.39, "r²SCAN": -3.37}}, "effect on the gap of Si₀.₇₅Ge₀.₂₅": {"bare, it has a deep level in the gap; with the passivant, it is neutral across the gap": ["HSE06", "HISS"], "bare, it is neutral across the gap; with the passivant, it is neutral across the gap": ["r²SCAN"]}, "lowest_held_charges_as_the_Fermi_level_rises_through_that_gap": {"bare": {"HSE06": ["+1", "0"], "HISS": ["+1", "0"], "TASK": ["0"], "r²SCAN": ["0"]}, "passivated": {"HSE06": ["0"], "HISS": ["0"], "r²SCAN": ["0"]}}, "charge_transition_levels_eV": {"bare": {"+1/0": {"HSE06": 0.09, "HISS": 0.3, "TASK": -0.26, "r²SCAN": -0.17}, "0/−1": {"HSE06": 1.84, "HISS": 2.26, "TASK": 1.81, "r²SCAN": 1.38}}, "passivated": "No deep level was found."}, "agreement_of_the_functionals": {"spread_of_the_binding_energy_at_mid-gap": "0.16 eV, or 2% of HSE06's binding energy", "all_give_the_reaction_with_the_elements_one_sign": true, "all_give_one_effect_on_the_gap": false}, "bare_at_mid-gap_in_HSE06": [{"charge": "0", "net_spin_moment_mu_B": 1, "atoms": [{"atom": "Si132", "bonds_angstrom": {"O198": 1.62, "O229": 1.631, "O235": 1.632}, "bond_angles_degrees": [106.8, 106.9, 110.4], "iao_charge": 1.38, "iao_charge_in_the_clean_stack": 1.57}], "largest_move_of_a_host_atom_angstrom": {"within 5 Å": 0.04, "beyond": 0.01}, "hirshfeld_spins": {"Si132": 0.68}, "hyperfine_couplings_MHz": [{"atom": "Si132", "isotope": "Si-29", "isotropic": -1088.1, "principal_values": [-1204.6, -1030.1, -1029.6]}, {"atom": "O198", "isotope": "O-17", "isotropic": -61.4, "principal_values": [-81.3, -51.9, -50.9]}, {"atom": "O235", "isotope": "O-17", "isotropic": -51.8, "principal_values": [-79.2, -38.7, -37.4]}, {"atom": "O229", "isotope": "O-17", "isotropic": -52.4, "principal_values": [-77.5, -40.4, -39.3]}], "localised_orbitals": [{"eV": -0.84, "spin": "up", "filling": 1.0, "share_on_the_near_atoms": 0.75, "largest_shares": {"Si132": 0.49, "O235": 0.08, "O229": 0.07}}], "included_correction_for_periodic_images_eV": 0.0}], "passivated_in_HSE06": [{"charge": "0", "net_spin_moment_mu_B": 0, "atoms": [{"atom": "F236", "bonds_angstrom": {"Si132": 1.578}, "iao_charge": -0.54}, {"atom": "Si132", "bonds_angstrom": {"F236": 1.578, "O198": 1.599, "O229": 1.608, "O235": 1.61}, "bond_angles_degrees": [107.0, 108.8, 108.9, 109.0, 110.6, 112.5], "iao_charge": 1.91, "iao_charge_in_the_clean_stack": 1.57}], "new_bonds_angstrom": {"Si132–F236": 1.58}, "largest_move_of_a_host_atom_angstrom": {"within 5 Å": 0.04, "beyond": 0.01}, "included_correction_for_periodic_images_eV": 0.0, "near_atoms_angstrom": {"Si132": [0.16, 0.61, -0.47], "F236": [-0.16, -0.61, 0.47], "O235": [-1.25, 1.28, -0.87], "O229": [0.98, 0.1, -1.75], "O198": [1.04, 1.7, 0.3], "O203": [2.66, -0.82, 1.09], "Si159": [-2.68, 1.44, -0.11], "Si161": [2.01, -1.06, -2.24], "O228": [-3.22, -0.01, 0.3], "Si165": [2.52, 2.14, 0.76], "O186": [1.17, -2.45, -2.06], "O234": [-2.45, 2.2, 1.31], "O215": [3.36, -1.09, -1.33], "O179": [3.67, 1.24, 0.01], "O184": [1.62, -1.04, 3.48], "Si139": [2.71, -1.65, 2.46], "O217": [-1.52, -3.45, -1.67], "O207": [-3.34, -2.23, 1.46], "O185": [-0.58, 1.77, -3.89]}}], "run_times": ["r²SCAN relaxation in our DFT code, 25 runs (234 to 236 atoms): 61 to 598 s each on 16 vCPUs (AMD EPYC, Intel Xeon, Intel Xeon 6975P-C).", "search of the defect's forms with the learned potential PET-MAD, 5 runs (234 to 236 atoms): 140 to 328 s each on 16 vCPUs (AMD EPYC, Intel Xeon).", "r²SCAN single point with a search for lower states in our DFT code, 8 runs (234 to 236 atoms): 123 to 1,351 s each on 16 vCPUs (AMD EPYC, Intel Xeon).", "r²SCAN rough single points on the proposed forms in our DFT code, 7 runs (234 to 236 atoms): 49 to 261 s each on 16 vCPUs (AMD EPYC, AMD EPYC 9R45, Intel Xeon, Intel Xeon 6975P-C).", "HSE06 relaxation in our DFT code, 3 runs (235 to 236 atoms): 268 to 704 s each on 16 vCPUs (AMD EPYC, Intel Xeon).", "HSE06 single point with a search for lower states in our DFT code, 4 runs (234 to 235 atoms): 31 to 78 s each on one H200.", "HSE06 relaxation in our DFT code, 4 runs (234 atoms): 14 to 30 s each on one H200.", "HISS single point with a search for lower states in our DFT code, 4 runs (234 to 235 atoms): 45 to 66 s each on one H200.", "TASK single point with a search for lower states in our DFT code, 4 runs (234 to 235 atoms): 108 to 553 s each on 16 vCPUs (AMD EPYC).", "relaxations with a learned potential, and not DFT, 4 runs (235 to 236 atoms): 5 to 16 s each on one shared H100.", "HSE06 single point with a search for lower states in our DFT code, 2 runs (235 to 236 atoms): 669 to 1,158 s each on 32 vCPUs (AMD EPYC, AMD EPYC 9755).", "HISS single point with a search for lower states in our DFT code (235 atoms): 962 s on 32 vCPUs (AMD EPYC)."]}